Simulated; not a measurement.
{"step": "cyclo[C(CH2CH3)(O)CHCHCHCH]* → (EtCp)* + O*", "abbreviations": {"EtCp": "ethylcyclopentadienyl, C7H9"}, "face": "Rh(111)", "about": "Part of a network of reactions for the thermal atomic layer deposition of Rh on itself. The slab was cut from the crystal at rev-vdW-DF2's lattice (a = 3.811 Å), and is 6.6 Å thick, with its lowest 50% of atoms held. In rev-vdW-DF2's tests of this slab with Cl, CO and an adatom, a finer k-mesh than the energies' moved an energy of adsorption by up to 0.01 eV (0.6%), a wider cell (where the site was the same) by 0.04 eV (2.1%), and more held layers by 0.06 eV (3.0%), where the percentages are of those energies' mean size. The clean slab has no moment in rev-vdW-DF2, but r²SCAN+rVV10 has a magnetic state that is 3 meV an atom lower, which isn't used.", "method": "Plane-wave PAW DFT in our DFT code. rev-vdW-DF2 made the structures and vibrations, from starts that learned potentials proposed, and r²SCAN+rVV10, optB88-vdW and RPBE are single points on those structures. optB88-vdW is close kin to rev-vdW-DF2, so their agreement shows little, and RPBE has no dispersion, so it binds large fragments too weakly. A star marks what is adsorbed. Each fragment is alone in its cell on a clean face, where a film that grows is crowded and rough. Energies are electronic, with no zero-point energy unless they say so. The slab is Rh64, with its lowest 32 atoms held, in a cell of 1.01 nm² by 25 Å, with a dipole correction. Its k-mesh is 2×2 shifted for structures and 3×3 shifted for energies, which are extrapolated from a Gaussian smearing of 0.2 eV. Each energy had a search for lower electronic states. rev-vdW-DF2's also tested for a magnet, and the other methods have spin only where it found one. Wavenumbers are with the slab held still, so by the reduced mass the stretch of a bond to one of its atoms is too low, by up to about half where that atom is much the lighter. Reactants and products are each at their lowest found, and apart, from runs that aren't among those timed here. Atoms count as bonded within 1.22 times the sum of their covalent radii plus 0.1 Å, and hollows of different stacking aren't told apart.", "search": "The learned potential PET-MAD began 18 scans and 40 guesses with the bonds half made, and refined the lowest, which it also tried at 24 other places. Another learned potential climbed from 32 copies of the lowest tops. DFT tried 3 of the lowest paths, and a lower one may exist. Moves between sites and conformers are taken to be faster than the step. One calculator jumped between all these structures, which is the likely cause of any warning on its trajectory's energy.", "known_errors": ["Against 15 barriers of small molecules on Ru, Rh, Ir and NiAl, derived from measurements (three are those of functionals that match molecular beams, one of them RPBE), the mean absolute error was 0.41 eV (46% of the mean size) in rev-vdW-DF2, 0.50 (55%) in r²SCAN+rVV10, 0.35 (39%) in optB88-vdW and 0.16 (18%) in RPBE. On average rev-vdW-DF2 put the 7 from the gas 0.56 eV (77%) too low, the 5 splittings on the surface 0.29 eV (31%) too low and the 3 recombinations 0.28 eV (22%) too high. In rev-vdW-DF2, 29 differences between them of over 0.2 eV (0.87 on average) were 58% off, and 86% had the right sign. So rev-vdW-DF2 missed our pass mark (0.2 eV and 25%, with differences under 50% off and 85% right in sign). RPBE met it. Trends between faces are barely tested. No measured case had a halogen, a precursor or a large ligand, or was on Mo or a silicide.", "A random 162 steps were searched again on PET-MAD alone, about three times as hard and from another seed. In rev-vdW-DF2 its top was over 0.1 eV lower (about 14% of a typical barrier) in 24, and that much higher in 11. Only 10 of the lower ones were converged saddles that lead to the products, and those were at most 0.5 eV lower.", "As a test of the program alone, VASP made r²SCAN+rVV10 single points on the same structures for 1099 steps of smaller fragments without spin. Its barriers differed from our DFT code's by a mean 0.004 eV (0.6% of their mean size), and by at most 0.03."], "outcome": "The top is a saddle that was converged on DFT's forces, with a negative curvature along its mode. DFT relaxations from its two sides gave the structures before and after it. Those could stop at 0.05 eV/Å, so either may be a shelf and no true minimum.", "top_above_the_reactants_eV": {"rev-vdW-DF2": 0.39, "r²SCAN+rVV10": 0.38, "optB88-vdW": 0.38, "RPBE": 0.55, "range": "0.17 eV, 40% of their mean size (0.01 eV without RPBE)"}, "reaction_energy_eV": {"rev-vdW-DF2": -1.02, "r²SCAN+rVV10": -1.17, "optB88-vdW": -1.0, "RPBE": -0.77, "range": "0.40 eV, 40% of their mean size (0.17 eV without RPBE)", "signs": "agree"}, "rates": {"about": "By transition-state theory, at kT/h over the highest in free energy of the top and the two sides, with no tunnelling, diffusion or count of equivalent paths. Where two fragments meet, a constant is per site, and is to be multiplied by both coverages. The adsorbate's atoms vibrate harmonically on a rigid slab, with imaginary modes and those under 50 cm⁻¹ raised to that, which understates the entropy of what is loosely bound.", "°C": [200, 300, 400], "forward": {"rev-vdW-DF2_zero_point_change_to_the_top_eV": -0.04, "rev-vdW-DF2_prefactor_over_the_top_at_300_°C_per_s": "5.4e+12", "log10_rate_constant_per_s": {"rev-vdW-DF2": [8.9, 9.6, 10.1], "r²SCAN+rVV10": [9.0, 9.7, 10.2], "optB88-vdW": [9.0, 9.7, 10.2], "RPBE": [7.2, 8.2, 8.9], "range": [1.8, 1.5, 1.3], "range_without_RPBE": [0.1, 0.1, 0.1]}}, "backward": {"rev-vdW-DF2_zero_point_change_to_the_top_eV": 0.01, "rev-vdW-DF2_prefactor_over_the_top_at_300_°C_per_s": "4.8e+12", "log10_rate_constant_per_s": {"rev-vdW-DF2": [-2.5, 0.1, 2.0], "r²SCAN+rVV10": [-4.0, -1.1, 1.0], "optB88-vdW": [-2.2, 0.4, 2.3], "RPBE": [-1.5, 1.0, 2.7], "range": [2.5, 2.1, 1.7], "range_without_RPBE": [1.8, 1.5, 1.3]}}}, "in_rev-vdW-DF2": {"apart": {"cyclo[C(CH2CH3)(O)CHCHCHCH]*": "O to 1 Rh; C to 1 Rh (×4)", "(EtCp)*": "C to 1 Rh (×5)", "O*": "O to 3 Rh"}, "along_the_path": {"before": {"eV_against_the_top_on_the_structures_mesh": -0.33, "parting_C8–O9_Å": 1.48, "bonded": "O to 2 Rh; C to 1 Rh (×4)"}, "top": {"eV_against_the_top_on_the_structures_mesh": 0.0, "parting_C8–O9_Å": 1.93, "bonded": "O to 3 Rh; C to 1 Rh (×4)"}, "after": {"eV_against_the_top_on_the_structures_mesh": -1.39, "parting_C8–O9_Å": 3.57, "bonded": "C to 1 Rh (×5); O to 3 Rh"}}, "at_the_top": {"bonds_to_the_slab_Å": {"O9–Rh(s)": [1.99, 2.08, 2.08], "C10–Rh(s)": [2.2], "C12–Rh(s)": [2.18], "C14–Rh(s)": [2.1], "C16–Rh(s)": [2.17]}, "own_bonds_Å": {"C1–C5": 1.53, "C5–C8": 1.5, "C8–C10": 1.47, "C10–C12": 1.44, "C12–C14": 1.48, "C8–C16": 1.47, "C14–C16": 1.49}, "bader_charge_e": -0.66, "bader_charges_e": {"C1": 0.03, "C5": 0.07, "C8": 0.12, "O9": -0.79, "C10": -0.09, "C12": -0.09, "C14": -0.08, "C16": -0.09}, "work_function_eV": {"clean": 5.43, "with_it": 4.22}, "d_band_centre_of_the_bonded_atoms_when_clean_eV": -1.77, "largest_move_of_a_slab_atom_Å": 0.23, "wavenumbers_cm-1": "340i 74 78 124 135 176 220 268 283 350 371 386 437 459 561 579 645 735 760 782 802 823 885 891 930 955 965 1027 1031 1040 1118 1182 1231 1240 1256 1298 1326 1355 1364 1404 1446 1450 2885 2950 2961 3005 3015 3024 3040 3045 3100", "structure_Å": "C1 0.00 0.00 4.00; H2 0.54 0.95 4.11; H3 0.20 -0.60 4.89; H4 0.42 -0.52 3.12; C5 -1.50 0.21 3.84; H6 -2.03 -0.75 3.78; H7 -1.91 0.73 4.73; C8 -1.92 1.04 2.66; O9 -1.31 -0.24 1.34; C10 -1.30 2.34 2.35; H11 -0.32 2.60 2.75; C12 -2.36 3.29 2.14; H13 -2.28 4.34 2.43; C14 -3.65 2.58 2.07; H15 -4.52 2.99 2.60; C16 -3.33 1.14 2.23; H17 -4.07 0.46 2.68; Rh(s) -1.44 -1.87 0.05; Rh(s) -2.89 0.50 0.20; Rh(s) -0.03 0.50 0.01; Rh(s) -1.41 2.85 0.22; Rh(s) -4.17 2.84 0.05"}}, "run_times": ["a search for a fragment's poses with the learned potential PET-MAD (81 atoms): 604 s on 16 vCPUs (AMD EPYC).", "a search for a step's saddles with the learned potential PET-MAD (81 atoms): 983 s on 16 vCPUs (AMD EPYC).", "rev-vdW-DF2 search for a saddle and its ends in our DFT code, with the learned potential PET-MAD choosing the steps (81 atoms): 1,491 s on 16 vCPUs (Intel Xeon).", "rev-vdW-DF2 relaxation of a slab in our DFT code (64 atoms): 27 s on 16 vCPUs (AMD EPYC).", "rev-vdW-DF2 single point on a slab in our DFT code, with a search for lower electronic states, 3 runs (64 to 81 atoms): 18 to 267 s each on 16 vCPUs (AMD EPYC).", "r²SCAN+rVV10 single point on a slab in our DFT code, with a search for lower electronic states, 2 runs (64 to 81 atoms): 101 to 144 s each on 16 vCPUs (AMD EPYC).", "optB88-vdW single point on a slab in our DFT code, with a search for lower electronic states, 2 runs (64 to 81 atoms): 40 to 174 s each on 16 vCPUs (AMD EPYC, Intel Xeon).", "RPBE single point on a slab in our DFT code, with a search for lower electronic states, 2 runs (64 to 81 atoms): 29 to 52 s each on 16 vCPUs (AMD EPYC).", "searches for saddles and their ends with a learned potential, and not DFT (81 atoms): 11 s on one shared H100.", "rev-vdW-DF2 force constants of an adsorbate by finite differences in our DFT code, 3 runs (81 atoms): 439 to 661 s each on 16 vCPUs (AMD EPYC)."]}